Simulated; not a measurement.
{"formula": "C18H6Br2N2O2", "space_group": "P2_1/c", "property": "effective masses", "method": {"name": "r²SCAN+rVV10 without spin–orbit coupling or phonons, as the bare bands' conductivity masses, averaged over each edge's carriers at 300 K", "program": "The DFT code and BoltzTraP2 26.3.1", "known_error": "We have no test on crystals of molecules or on bands as narrow as its electrons', whose masses depend strongly on the functional, and whose real carriers often hop as small polarons."}, "notes": ["A carrier's mass is the harmonic mean over directions.", "The distance to the next band is the least at one k-point, among the states within 0.1 eV of the edge.", "Values are capped at 50 mₑ. A heavier mass is only rough, and the interpolation's noise can make it far too light.", "Coordinates of k are in the reciprocal axes of the conventional cell."], "caution": "The crystal's structure or ground state is in some doubt; see the notes after the results.", "values": {"electron_mass_mₑ": 4.4, "electron_masses_by_direction_mₑ": {"along a": 1.8, "normal to the ab plane": 12, "along b": 20}, "electron_density_of_states_mass_mₑ": 5.6, "effective_density_of_conduction_states_at_300_K_per_cm3": 3.3e+20, "conduction_bottom_at": "zone-boundary point k = (0.5, 0, 0)", "distance_to_the_next_conduction_band_eV": 0.0, "hole_mass_mₑ": 2.3, "hole_masses_by_direction_mₑ": {"along a": 1.1, "along b": 2.5, "normal to the ab plane": "over 50"}, "hole_density_of_states_mass_mₑ": 5.5, "effective_density_of_valence_states_at_300_K_per_cm3": 3.2e+20, "valence_top_at": "zone-boundary point k = (0.5, 0.5, −0.5)", "distance_to_the_next_valence_band_eV": 0.0}, "structure": {"cell": {"a": 6.859, "b": 7.586, "c": 14.596, "beta": 114.59}, "sites": [["C", "4e", 0.0027, 0.0455, 0.4146], ["C", "4e", 0.0564, 0.1157, 0.3318], ["C", "4e", 0.1722, 0.0879, 0.5078], ["C", "4e", 0.2687, 0.2014, 0.3844], ["C", "4e", 0.3344, 0.6732, 0.4862], ["C", "4e", 0.3386, 0.1821, 0.4892], ["C", "4e", 0.3918, 0.2152, 0.8428], ["C", "4e", 0.4084, 0.654, 0.59], ["C", "4e", 0.4624, 0.7445, 0.9453], ["H", "4e", 0.1786, 0.6228, 0.4365], ["H", "4e", 0.3349, 0.1959, 0.7623], ["H", "4e", 0.4051, 0.7316, 0.8642], ["O", "4e", 0.0492, 0.6002, 0.2583], ["N", "4e", 0.1724, 0.0432, 0.5963], ["Br", "4e", 0.2328, 0.5395, 0.6434]], "relaxed_in": "r²SCAN+rVV10", "starting_structure": "a measured one from the Crystallography Open Database"}, "ground_state": {"method": "r²SCAN+rVV10", "program": "dft", "energy_above_hull_meV_per_atom": 332, "magnetic_order": "none"}, "notes_on_the_results": {"notes": ["Holes, whose edge lies at the zone-boundary point k = (0.5, 0.5, −0.5): 1.11 mₑ along a, 2.49 along b and over 320 normal to the ab plane, with a harmonic mean of 2.30. Their density-of-states mass, with all bands and valleys, is 5.47 mₑ. Two bands meet at the edge, to within 5 meV.", "The remaining notes are on the crystal's structure and ground state.", "In our tests on crystals of molecules, so narrow a gap in r²SCAN+rVV10 was typically 25 to 40% narrower than HSE06's, which may itself be too narrow."]}, "run_times": {"this_property": ["r²SCAN+rVV10 single point with band energies, 7 runs (60 atoms, 18 k-points): from 8 s (bands at 1 k-point) to 66 s (bands at 320 k-points) on 16 vCPUs (AMD EPYC), summing to 3.7 min.", "BoltzTraP2, band interpolation and Boltzmann transport (60 atoms, 5 bands, 515 irreducible k-points): 10 s on 4 vCPUs (AMD EPYC).", "Together these used 60 vCPU-minutes."]}}